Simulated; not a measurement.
{"series": "the step X–H → H in one of that atom's back bonds, in a cell of charge +1 (X is the site's own atom), at the dangling bonds in a stack of SiO₂ on strained Si₀.₇₅Ge₀.₂₅(001)", "what_changes": "the site", "about": "These values are gathered from the members' own records, and the series may have further members that aren't given here. A pair of members is compared in the methods that have both. The methods disagree on it if two put it in opposite orders, each by more than any stated margin, and it's otherwise too close to tell if one is within that margin. Signs are counted likewise. A percentage is null where the mean size is within the margin. Agreement between methods doesn't show that they're right.", "quantities": [{"quantity": "the reverse barrier, in eV", "methods_and_checks": ["Plane-wave PAW DFT, with waves that fade out about a cutoff of 510 eV and end at 561, the one k-point (¼, ¼, ¼) and 0.01 eV of Gaussian smearing. A learned potential proposed each route, and r²SCAN and HSE06 each relaxed its ends and its elastic band, unless a member's note says otherwise. The other hybrids are single points on HSE06's path, and the other functionals on r²SCAN's. Each member has its own lowest route, so the partner atoms can differ, as well as what the series changes. A route has a start and an end. Each is this route's own local minimum, with the reactants or the products side by side, and their lowest form can lie well under it. Against 10 measured activation energies of H₂'s reaction with dangling bonds and of the H's loss, with zero-point terms, HSE06 was 0.35 eV off on average (16% of their size). That missed our marks, but beat predicting no change between like cases. The others' mean misses were: HISS 0.36 eV (17%), r²SCAN 0.39 eV (18%). At the Si and Ge of a channel, its barriers counted from H₂ in the gas were on average 0.33 eV too low (21%), and its energies to free an H atom 0.48 eV too high (18%). Some of the measured barriers count from H₂ dissolved in the oxide, which could move that first error by 0.1 eV (6%) either way. Those are all in Si, SiGe, SiC or SiO₂, and no other material's, passivant's or step's energy was checked. On SiO₂ on strained Si₀.₇₅Ge₀.₂₅(001): The disorder of so small a cell leaves a built-in field of about 0.5 V/nm in the film, in HSE06, which shifts its levels with depth. The alloy's order has two planes of pure Si and two of half Ge in turn, which a trend with depth will follow. The three planes beside interface 2 have no Ge."], "members": [{"member": "a dangling bond on Si, backed by three Si, at H110, 0.8 Å into the Si₀.₇₅Ge₀.₂₅ from interface 2, strained Si₀.₇₅Ge₀.₂₅(001) under SiO₂", "note": "In r²SCAN another route's end, with the products placed otherwise, lies 0.07 eV under this one's, so the barrier from there is that much higher.", "HSE06": 0.25, "HISS": 0.28, "r²SCAN": 0.24}, {"member": "a dangling bond on Si, backed by two Si and one Ge (a centre of the Pb family), at H106, 0.9 Å into the Si₀.₇₅Ge₀.₂₅ from interface 1, strained Si₀.₇₅Ge₀.₂₅(001) under SiO₂", "note": "The hybrids' values are single points on r²SCAN's path. In HSE06, HISS and r²SCAN throughout the step a carrier stays in the stack's own bands, or on atoms further from the site, so the reacting atoms have another charge than the cell's, and the energies have no correction.", "HSE06": 0.06, "HISS": 0.07, "r²SCAN": 0.04}, {"member": "a dangling bond on Si, backed by two Si and one O, at H111, 0.7 Å into the Si₀.₇₅Ge₀.₂₅ from interface 2, strained Si₀.₇₅Ge₀.₂₅(001) under SiO₂", "note": "In HSE06 and r²SCAN the end lies under 0.03 eV below the top, and so is hardly a minimum.", "HSE06": 0.01, "HISS": 0.03, "r²SCAN": 0.0}], "agreement": {"margin": 0.05, "all methods": {"on_each_member's_sign": {"agree": 1, "disagree": 0, "too_close_to_tell": 2}, "on_each_pair's_order": {"agree": 2, "disagree": 0, "too_close_to_tell": 1}}, "HISS against HSE06": {"on_each_member's_sign": {"agree": 2, "disagree": 0, "too_close_to_tell": 1}, "on_each_pair's_order": {"agree": 2, "disagree": 0, "too_close_to_tell": 1}, "mean_difference": 0.02, "mean_absolute_difference_as_percent_of_the_mean_size": 18.8, "mean_absolute_difference_in_changes_between_members_as_percent_of_their_mean_size": 8.3}, "r²SCAN against HSE06": {"on_each_member's_sign": {"agree": 1, "disagree": 0, "too_close_to_tell": 2}, "on_each_pair's_order": {"agree": 2, "disagree": 0, "too_close_to_tell": 1}, "mean_difference": -0.0133, "mean_absolute_difference_as_percent_of_the_mean_size": 12.5, "mean_absolute_difference_in_changes_between_members_as_percent_of_their_mean_size": 4.2}}}, {"quantity": "the top's height over the separated reactants, with the site neutral, any molecule in the gas and any carrier at the band edge of Si₀.₇₅Ge₀.₂₅, in eV", "methods_and_checks": ["Plane-wave PAW DFT, with waves that fade out about a cutoff of 510 eV and end at 561, the one k-point (¼, ¼, ¼) and 0.01 eV of Gaussian smearing. A learned potential proposed each route, and r²SCAN and HSE06 each relaxed its ends and its elastic band, unless a member's note says otherwise. The other hybrids are single points on HSE06's path, and the other functionals on r²SCAN's. Each member has its own lowest route, so the partner atoms can differ, as well as what the series changes. A route has a start and an end. Each is this route's own local minimum, with the reactants or the products side by side, and their lowest form can lie well under it. Against 10 measured activation energies of H₂'s reaction with dangling bonds and of the H's loss, with zero-point terms, HSE06 was 0.35 eV off on average (16% of their size). That missed our marks, but beat predicting no change between like cases. The others' mean misses were: HISS 0.36 eV (17%), r²SCAN 0.39 eV (18%). At the Si and Ge of a channel, its barriers counted from H₂ in the gas were on average 0.33 eV too low (21%), and its energies to free an H atom 0.48 eV too high (18%). Some of the measured barriers count from H₂ dissolved in the oxide, which could move that first error by 0.1 eV (6%) either way. Those are all in Si, SiGe, SiC or SiO₂, and no other material's, passivant's or step's energy was checked. On SiO₂ on strained Si₀.₇₅Ge₀.₂₅(001): The disorder of so small a cell leaves a built-in field of about 0.5 V/nm in the film, in HSE06, which shifts its levels with depth. The alloy's order has two planes of pure Si and two of half Ge in turn, which a trend with depth will follow. The three planes beside interface 2 have no Ge."], "members": [{"member": "a dangling bond on Si, backed by three Si, at H110, 0.8 Å into the Si₀.₇₅Ge₀.₂₅ from interface 2, strained Si₀.₇₅Ge₀.₂₅(001) under SiO₂", "note": "In r²SCAN another route's end, with the products placed otherwise, lies 0.07 eV under this one's, so the barrier from there is that much higher.", "HSE06": 1.92, "HISS": 1.85, "r²SCAN": 2.05}, {"member": "a dangling bond on Si, backed by two Si and one O, at H111, 0.7 Å into the Si₀.₇₅Ge₀.₂₅ from interface 2, strained Si₀.₇₅Ge₀.₂₅(001) under SiO₂", "note": "In HSE06 and r²SCAN the end lies under 0.03 eV below the top, and so is hardly a minimum.", "HSE06": 1.96, "HISS": 1.94, "r²SCAN": 2.06}], "agreement": {"margin": 0.05, "all methods": {"on_each_member's_sign": {"agree": 2, "disagree": 0}, "on_each_pair's_order": {"agree": 0, "disagree": 0, "too_close_to_tell": 1}}, "HISS against HSE06": {"on_each_member's_sign": {"agree": 2, "disagree": 0}, "on_each_pair's_order": {"agree": 0, "disagree": 0, "too_close_to_tell": 1}, "mean_difference": -0.045, "mean_absolute_difference_as_percent_of_the_mean_size": 2.3, "mean_absolute_difference_in_changes_between_members_as_percent_of_their_mean_size": null}, "r²SCAN against HSE06": {"on_each_member's_sign": {"agree": 2, "disagree": 0}, "on_each_pair's_order": {"agree": 0, "disagree": 0, "too_close_to_tell": 1}, "mean_difference": 0.115, "mean_absolute_difference_as_percent_of_the_mean_size": 5.9, "mean_absolute_difference_in_changes_between_members_as_percent_of_their_mean_size": null}}}]}